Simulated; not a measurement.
{"formula": "LiLa2TaO6", "space_group": "P2_1/c", "property": "Seebeck coefficient against doping and temperature", "of": {"carriers": "holes"}, "method": {"name": "Boltzmann equation at a constant relaxation time, on r²SCAN's bands with spin–orbit coupling", "program": "The DFT code and BoltzTraP2 26.3.1", "known_error": "In our only tests with gaps over 1 eV in r²SCAN, on three oxides and TiCoSb, whose gaps reach 2.2 eV, it fell short of all 14 measured coefficients, typically by a third."}, "notes": ["BoltzTraP2 interpolated the bands from 210 k-points that symmetry leaves distinct, and misses further points near the edges by about 2 meV.", "Each mass is that of one parabolic band with as many holes and the same conductivity or Seebeck coefficient.", "The values without an axis are for grains of all orientations side by side. In so low a symmetry the axes are the conductivity's principal ones, which are found anew at each doping and temperature.", "While one sign of carrier conducts, the coefficient depends on how the relaxation time changes with energy, and not on its length. The second set of values has scattering in proportion to the density of states, which in doped crystals missed measurements by more, nearly always falling short, and sometimes had the wrong sign.", "Doping only moves the Fermi level in the static crystal's bands, which is crude at 10²¹ per cm³. Phonon drag and polarons are left out, and whether the crystal can be so doped or so heated isn't calculated.", "The remaining notes are on the crystal's structure and ground state.", "In a wide-gap oxide of Ti, V, Nb, Ta, Mo or W, the gap in r²SCAN is typically 0 to 15% below the measured edge of absorption, by our tests."], "caution": "Some of these results are doubtful; see the notes after them.", "values": {"net_doping_per_cm3": [1e+18, 1e+19, 1e+20, 1e+21], "seebeck_coefficient_microvolt_per_K": {"300 K": [782, 584, 385, 188], "600 K": [833, 635, 437, 238], "900 K": [870, 672, 473, 275]}, "seebeck_coefficient_with_scattering_by_density_of_states_microvolt_per_K": {"300 K": [732, 534, 337, 148], "600 K": [811, 612, 414, 218], "900 K": [857, 659, 461, 264]}, "seebeck_coefficient_by_axis_microvolt_per_K": {"best conducting": {"300 K": [777, 579, 380, 182], "600 K": [826, 627, 429, 229], "900 K": [860, 661, 463, 264]}, "second": {"300 K": [791, 592, 394, 199], "600 K": [841, 642, 444, 245], "900 K": [875, 676, 478, 280]}, "third": {"300 K": [780, 582, 383, 185], "600 K": [838, 640, 441, 243], "900 K": [881, 683, 485, 288]}}, "conductivity_over_relaxation_time_1e18_per_ohm_m_s": {"300 K": [0.0059, 0.059, 0.58, 5.3], "600 K": [0.0034, 0.034, 0.33, 3.1], "900 K": [0.0024, 0.023, 0.23, 2.2]}, "conductivity_over_relaxation_time_by_axis_1e18_per_ohm_m_s": {"best conducting": {"300 K": [0.0081, 0.081, 0.81, 7.3], "600 K": [0.0044, 0.044, 0.44, 4.1], "900 K": [0.003, 0.03, 0.29, 2.8]}, "second": {"300 K": [0.0055, 0.055, 0.54, 5.0], "600 K": [0.0034, 0.034, 0.33, 3.2], "900 K": [0.0024, 0.024, 0.24, 2.3]}, "third": {"300 K": [0.004, 0.04, 0.39, 3.6], "600 K": [0.0023, 0.023, 0.23, 2.1], "900 K": [0.0017, 0.017, 0.17, 1.6]}}, "fermi_level_below_the_valence_band_top_eV": {"300 K": [-0.18, -0.12, -0.06, 0.01], "600 K": [-0.42, -0.3, -0.18, -0.06], "900 K": [-0.67, -0.49, -0.31, -0.13]}, "conductivity_mass_in_electron_masses": {"300 K": [4.8, 4.8, 4.8, 5.3], "600 K": [8.4, 8.4, 8.5, 9.1], "900 K": [12, 12, 12, 13]}, "seebeck_mass_in_electron_masses": {"300 K": [9.3, 9.3, 9.3, 8.6], "600 K": [7.0, 7.0, 6.9, 6.6], "900 K": [6.1, 6.2, 6.1, 6.0]}, "highest_power_factor_over_relaxation_time_1e10_W_per_m_K2_s": {"300 K": 19, "600 K": 18, "900 K": 17}, "doping_at_that_power_factor_per_cm3": {"300 K": 1e+21, "600 K": 1e+21, "900 K": 1e+21}, "seebeck_coefficient_at_that_power_factor_microvolt_per_K": {"300 K": 191, "600 K": 238, "900 K": 275}, "gap_of_these_bands_eV": 4.46}, "structure": {"cell": {"a": 5.625, "b": 5.774, "c": 9.723, "beta": 125.03}, "sites": [["Li", "2a", 0, 0, 0], ["La", "4e", 0.2378, 0.0498, 0.7481], ["Ta", "2d", 0.5, 0, 0.5], ["O", "4e", 0.1684, 0.1905, 0.454], ["O", "4e", 0.26, 0.7163, 0.4478], ["O", "4e", 0.354, 0.0313, 0.2602]], "relaxed_in": "r²SCAN", "starting_structure": "a calculated one from the Open Quantum Materials Database"}, "ground_state": {"method": "r²SCAN", "program": "dft", "energy_above_hull_meV_per_atom": 3, "magnetic_order": "none"}, "notes_on_the_results": {"notes": ["The bands have a gap of 4.46 eV, against a gap of 4.47 eV without spin–orbit coupling. r²SCAN puts empty f bands too low and filled ones too high, so these results would be unreliable if the narrow f bands of La lay near a band edge, which this calculation doesn't tell.", "Within 0.3 eV of their top, the valence bands have maxima at the zone-boundary point k = (0.5, 0, 0) (one valley), at the zone-boundary point k = (0, 0.5, 0) (one valley, shared by 2 bands), at a point near k = (0.32, 0, −0.3) (2 valleys, 0.01 eV lower), at the zone-boundary point k = (0.5, 0, −0.5) (one valley, 0.03 eV lower) and further off at other points. Here k is in the reciprocal axes of the conventional cell. Valleys with a barrier of under 15 meV between them count as one.", "The highest power factor is sought among the dopings of 10¹⁷ to 10²¹ per cm³ that give the coefficient the carriers' own sign, and leave the Fermi level within 0.5 eV of the gap. At 600 and 900 K it is still rising at one of those limits."]}, "run_times": {"this_property": ["r²SCAN+SOC single point with band energies, 2 runs (20 atoms, 36 k-points): 60 s (bands at 48 k-points) and 1.9 min (bands at 202 k-points) on 16 vCPUs (Intel Xeon).", "BoltzTraP2, band interpolation and Boltzmann transport (20 atoms, 26 bands, 210 irreducible k-points): 8 s on 4 vCPUs (Intel Xeon).", "BoltzTraP2, band interpolation and search for valleys (20 atoms, 26 bands, 210 irreducible k-points): 3 s on 4 vCPUs (AMD EPYC).", "Together these used 48 vCPU-minutes."]}}